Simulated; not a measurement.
{"material": "amorphous Al₇₀Mg₂₄Y₆ oxide", "nominal_atomic_percent": {"Al": 29.41, "Mg": 10.08, "O": 57.98, "Y": 2.52}, "how_its_cells_were_made": "The learned potential PET-MAD-S 1.6 cooled 6 melts of about 100 atoms (starting temperature 3100 to 3400 K) at 68 to 74 K/ps, with its pressure corrected to DFT's, to 45% of their starting temperature, and then to 300 K in a few ps. VASP, in r²SCAN+rVV10 without spin, then relaxed each glass's atoms and volume at 0 K. Springs kept the hot anions from pairing. So fast a quench leaves more disorder than a real glass has, and the composition may really crystallise or unmix.", "cell": "Number 6 of 6. One cell's values scatter about the glass's.", "atoms_in_the_cell": {"Al": 30, "Mg": 11, "O": 59, "Y": 2}, "structure": {"method": "A learned potential's quench, last relaxed in r²SCAN+rVV10 by our DFT code.", "cubic_cell_side_angstrom": 10.621, "positions_angstrom": {"Al": [[8.88, 5.93, 0.73], [2.34, 7.43, 1.79], [7.95, 1.09, 7.93], [0.7, 1.64, 5.16], [2.17, 2.03, 2.71], [10.59, 6.24, 8.64], [3.35, 4.63, 6.84], [6.51, 0.52, 5.68], [6.3, 4.44, 7.21], [8.93, 9.84, 9.65], [7.44, 9.53, 2.77], [9.86, 8.76, 1.62], [0.28, 0.85, 8.1], [8.41, 2.85, 5.01], [7.11, 8.2, 0.0], [4.65, 2.36, 0.78], [3.41, 8.66, 5.27], [7.73, 6.41, 3.03], [3.89, 2.36, 5.15], [7.91, 7.19, 7.83], [7.94, 3.38, 1.72], [1.64, 6.42, 4.52], [6.63, 7.94, 4.98], [2.25, 8.74, 8.19], [6.16, 3.84, 4.07], [9.41, 5.92, 5.61], [10.0, 3.47, 7.39], [2.75, 6.07, 9.43], [1.46, 9.65, 3.69], [4.22, 8.25, 10.52]], "Mg": [[3.89, 2.87, 8.74], [4.63, 0.16, 3.11], [9.96, 1.08, 2.59], [2.74, 4.73, 1.57], [4.37, 5.8, 4.31], [9.13, 10.17, 5.09], [5.59, 0.14, 9.16], [10.51, 4.24, 3.21], [9.66, 2.95, 10.07], [7.35, 0.93, 0.88], [4.97, 7.25, 7.34]], "O": [[2.26, 2.04, 4.48], [6.83, 3.62, 5.72], [8.77, 2.6, 8.27], [2.64, 6.18, 3.05], [8.11, 8.34, 9.15], [4.22, 1.34, 9.98], [9.55, 6.76, 7.19], [8.06, 9.33, 0.95], [2.58, 5.51, 5.61], [7.18, 9.71, 4.84], [1.23, 0.57, 2.33], [3.56, 2.87, 6.75], [7.49, 2.86, 3.45], [3.54, 8.63, 7.03], [5.11, 1.12, 4.86], [9.18, 7.19, 2.05], [8.76, 4.86, 2.43], [3.18, 9.95, 4.07], [4.39, 6.81, 9.41], [0.05, 5.79, 4.41], [9.37, 10.55, 7.99], [4.82, 7.66, 4.94], [4.94, 5.4, 6.61], [8.32, 4.29, 0.12], [2.2, 6.26, 0.46], [9.93, 6.59, 10.17], [7.12, 6.56, 0.57], [1.57, 7.08, 8.45], [0.41, 10.55, 4.89], [10.07, 2.43, 4.13], [0.06, 4.51, 8.54], [1.39, 3.49, 2.19], [2.89, 9.09, 9.79], [9.01, 2.02, 1.24], [4.42, 3.71, 4.16], [4.11, 3.99, 0.41], [0.53, 1.65, 9.65], [6.35, 0.16, 2.32], [6.73, 7.92, 6.78], [9.3, 4.17, 5.94], [8.06, 6.68, 4.83], [8.2, 1.25, 5.81], [1.44, 10.24, 8.11], [1.01, 8.55, 2.26], [7.16, 5.65, 8.21], [6.22, 5.41, 3.33], [7.6, 0.5, 9.65], [6.81, 7.95, 3.12], [9.21, 9.9, 3.04], [5.69, 9.08, 10.15], [3.8, 8.32, 1.56], [5.75, 3.45, 8.53], [3.73, 1.61, 2.06], [6.37, 2.74, 0.97], [2.92, 4.62, 8.52], [6.34, 0.52, 7.41], [1.74, 8.13, 4.85], [10.36, 9.68, 0.1], [0.39, 2.09, 6.81]], "Y": [[6.15, 4.78, 10.18], [1.72, 0.11, 0.01]]}}, "density": {"method": "The volume that VASP's r²SCAN+rVV10 gave after the learned potential's quench.", "known_error": "It was 4% from the measured density (root mean square) in 45 oxide glasses and dense films.", "g_per_cm3": 3.05}, "thermal_conductivity": {"method": "Calculated by the harmonic theory of Allen and Feldman, in r²SCAN+rVV10 without spin, by our plane-wave PAW DFT code. That relaxed the cell's atoms again at its volume, to 0.003 eV/Å, and found its force constants by perturbation theory, at 500 eV and Γ. They were interpolated to 4×4×4 wavevectors, with the long-ranged forces of the Born charges. A mode's diffusivity sums its couplings to the others by the heat flux, and we gave that sum's delta function a Gaussian's standard deviation of 1.4 meV, which is four spacings of the lower half of the modes. The modes have Bose–Einstein statistics, and the structure is frozen at every temperature. Anharmonicity, the long free paths of sound waves, any electrons' heat and a film's interfaces are left out.", "known_error": "It usually reads low, and it failed its check on films. For about 55 bulk oxide glasses at room temperature, it gave a median 0.8 of the measured value, and 0.65 to 1.1 for eight in ten. About a quarter of those were measured as diffusivities, which we multiplied by our own heat capacities. For 19 oxide and nitride films the median was 0.8 too, but that range was 0.5 to 1.6, and it predicted the changes between one laboratory's films no better than assuming none. In–Zn and In–Ga–Zn oxides read 0.45 to 0.75, and no oxide of Hf or Zr could be checked. Other temperatures are nearly unchecked, and the cold values can be much lower still, as Si₃N₄'s was at 100 K.", "at_300_k_w_per_m_k": 1.27, "along_x_y_and_z_at_300_k_w_per_m_k": [1.27, 1.21, 1.32], "by_temperature_w_per_m_k": {"100 K": 0.516, "150 K": 0.799, "200 K": 1.01, "250 K": 1.16, "300 K": 1.27, "400 K": 1.4, "500 K": 1.48, "600 K": 1.53}}, "dielectric_response": {"method": "Perturbation theory in r²SCAN+rVV10 by our DFT code, on a shifted 2×2×2 mesh, with the ions' part from the harmonic modes at Γ. One soft mode can dominate that part in a cell.", "known_error": "These weren't themselves checked against measurements. In 356 oxide cells both constants were a median 2% above those of a method in VASP, whose static constant erred by about 25% against measured oxides. That one was 1.6 to 1.8 times too high for five of nine films with much La or Zr, and only 0.4 to 0.6 of the four highest measured constants, those of Nb₂O₅, SrTa₂O₆, LaLuO₃ and a bismuth borate.", "electronic_dielectric_constant": 2.77, "static_dielectric_constant": 8.3, "mean_born_charges_e": {"Al": 2.61, "Mg": 2.0, "O": -1.82, "Y": 3.49}}, "run_times": ["r²SCAN+rVV10 relaxation, perturbation theory with a field and Allen–Feldman sums in our DFT code (102 atoms): 420 s on 16 vCPUs (AMD EPYC)."]}